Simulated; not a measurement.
{"formula": "K3Tl3VBr8", "space_group": "R-3m", "property": "relaxed structure and formation energy", "method": {"name": "r²SCAN+U+rVV10 (U = 1 eV on V)", "program": "our DFT code", "known_error": "On oxides and halides with a U in our tests, it missed measured formation enthalpies by 0.03 eV per atom and volumes by 2% on average. Its competing phases and elements may have used any of our builds. Put on one zero, their energies agreed within 0.13 meV per atom in nine of ten, but about one magnetic run in fifty ended in another state."}, "notes": ["A learned potential took the relaxation's first steps, and DFT finished it. No distortion of lower symmetry was looked for, except any that an order of spins or orbitals brings, so the crystal may be unstable against one.", "The values with spin–orbit coupling rest on a further run, with no atom moved and the spins started along c. All the others leave it out. In our tests on six compounds, our DFT code and VASP differed by 0.01 eV per atom on average in the coupling's effect on the formation energy.", "The hull is built from a list of measured and predicted phases of these elements, in the same method. Most of those were relaxed by a learned potential and then loosely by DFT, which in a few left the potential's cell as it was.", "The energies of the metals with a U, and of O₂, F₂ and Cl₂, each have a shift that is fitted to measured formation enthalpies.", "A label such as Br1 counts that element's sites, in the structure's order.", "The formation energy is relative to bcc K, hcp Tl, V's fitted energy and solid Br₂.", "Our list of phases has no other structure of this formula, so none was compared.", "In our tests on five chlorides and bromides, the gap in r²SCAN with a U was up to 1.5 eV too narrow.", "With spin–orbit coupling a gap in r²SCAN+U+rVV10 is usually too narrow, so it needn't be nearer the real one than the gap without.", "r²SCAN+U+rVV10 can choose the wrong magnetic order, or give one to a crystal that really has none."], "caution": "Some of these results are doubtful; see the notes after them.", "values": {"formation_energy_eV_per_atom": -1.374, "energy_above_hull_meV_per_atom": 45, "band_gap_eV": 2.71, "gap_is_direct": false, "least_direct_gap_eV": 2.76, "density_g_per_cm3": 4.32, "volume_Å3_per_atom": 36.39, "magnetic_order": "ferromagnetic", "kind_of_order_is_decided_in_this_method": false, "net_moment_μB_per_formula_unit": 3.0, "formation_energy_with_spin_orbit_eV_per_atom": -1.337, "band_gap_with_spin_orbit_eV": 2.6, "dimensions_of_bonding": 3, "is_polar": false, "nearest_neighbours_Å": {"V–Br": 2.7, "K–Br": 3.21, "Tl–Br": 3.28}, "neighbours": {"K": "6 Br (2 at 3.21 and 4 at 3.26 Å) [KBr₆ octahedron, angles 72 to 108°]", "Tl": "6 Br (2 at 3.28 and 4 at 3.32 Å) [TlBr₆ octahedron, angles 71 to 109°]", "V": "6 Br at 2.70 Å [VBr₆ octahedron]", "Br1": "3 K at 3.21 Å and 3 Tl at 3.28 Å", "Br2": "1 V at 2.70 Å, 2 K at 3.26 Å and 2 Tl at 3.32 Å"}, "lowest_mixture_of_other_formulas": [{"formula": "K4VBr6", "space_group": "R-3c", "share_of_atoms": 0.55, "formation_energy_eV_per_atom": -1.775, "structure_is_by_analogy": true}, {"formula": "TlBr", "space_group": "Pm-3m", "share_of_atoms": 0.367, "formation_energy_eV_per_atom": -0.954, "structure_is_from": "the Materials Project"}, {"formula": "TlVBr3", "space_group": "Pnma", "share_of_atoms": 0.083, "formation_energy_eV_per_atom": -1.117, "structure_is_by_analogy": true}], "energy_above_that_mixture_meV_per_atom": 45}, "structure": {"cell": {"a": 9.116, "c": 22.756}, "sites": [["K", "9d", 0.5, 0, 0.5], ["Tl", "9e", 0.5, 0, 0], ["V", "3b", 0, 0, 0.5], ["Br", "6c", 0, 0, 0.2473], ["Br", "18h", 0.14, 0.86, 0.5684]], "relaxed_in": "r²SCAN+U+rVV10 (U = 1 eV on V)", "before_relaxation": {"source": "a calculated one from the Alexandria database", "space_group": "R-3m", "cell": {"a": 9.305, "c": 23.095}, "sites": [["K", "9d", 0.5, 0, 0.5], ["Tl", "9e", 0.5, 0, 0], ["V", "3b", 0, 0, 0.5], ["Br", "6c", 0, 0, 0.2476], ["Br", "18h", 0.1369, 0.8631, 0.5674]]}}, "notes_on_the_results": {"notes": ["Another state ties with parallel spins, which are shown by convention.", "Through its 6 Br, Tl shares edges with 4 Tl and 2 V. Through its 6 Br, V shares edges with 6 Tl. That count leaves out K.", "The magnetic order is undecided, since the lowest states are too close to rank with confidence. The spins lie 9.1 Å or more apart and hardly couple, so they would be paramagnetic at all but the lowest temperatures.", "The gap depends on the order: in r²SCAN+U+rVV10 and on the same k-points, another state, with opposed spins and no net moment, has a gap that is 0.16 eV wider.", "Occupations of the d shells' natural orbitals, out of 1 for each spin, with U = 1 eV on V: V, majority 0.99 × 3, 0.15 × 2 and minority 0.12 × 2, 0.03 × 3.", "The band gap is indirect, from the zone-boundary point k = (0.5, 0, 0.5) to the zone-boundary point k = (0, 0.5, 1). Both edges of the gap belong to the majority spin. The least direct gap within one spin lies at the zone-boundary point k = (0, 0.5, 1). Here k is in the reciprocal axes of the conventional cell."]}, "run_times": {"relaxation_and_ground_state": ["The learned potential PET-OMat, first guess at the structure, which DFT may not use (15 atoms): 5 s on 4 vCPUs (AMD EPYC).", "Our DFT code, r²SCAN+U+rVV10 single point, 4 runs (15 atoms): from 9 s (16 k-points, light settings) to 18 s (32 k-points, spin-polarised, light settings) on 4 vCPUs (Intel Xeon), summing to 54 s.", "Our DFT code, r²SCAN+U+rVV10 single point, 3 runs (30 atoms, spin-polarised, light settings): from 8 s to 12 s (both of those: 16 k-points) on 16 vCPUs (Intel Xeon), summing to 32 s.", "Our DFT code, r²SCAN+U+rVV10 relaxation, 3 runs (spin-polarised): from 11 s (15 atoms, 4×4×4 k-mesh, 2 steps) to 17 s (30 atoms, 32 k-points, 2 steps) on 16 vCPUs (Intel Xeon), summing to 41 s.", "Our DFT code, r²SCAN+U+rVV10 single point with band energies, 4 runs (15 atoms, spin-polarised): from 12 s (16 k-points, bands at 12 k-points) to 21 s (4×4×4 k-mesh, bands at 41 k-points) on 16 vCPUs (Intel Xeon), summing to 68 s.", "Our DFT code, r²SCAN+U+rVV10+SOC single point with band energies, 2 runs (15 atoms, 16 k-points): 15 s (bands at 12 k-points) and 25 s (with a search for the band edges over many further k-points) on 16 vCPUs (Intel Xeon).", "Together these used 52 vCPU-minutes."]}}